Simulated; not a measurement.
{"formula": "MnB2", "space_group": "P6_3/mmc", "property": "magnetic ground state among collinear orders", "method": {"name": "r²SCAN", "program": "dft", "known_error": "On metals of V to Ni other than oxides and halides in our tests, it told rightly whether a magnet has a net moment or is an antiferromagnet in 82 of 96, made strong magnets' net moments 14% too large on average, and gave moments to 13 of 22 that have no magnetic order. Its competing phases and elements may have used any of our builds. Put on one zero, their energies agreed within 0.13 meV per atom in nine of ten, but about one magnetic run in fifty ended in another state."}, "notes": ["The moments are spins alone, and a site's is that within a sphere whose radius is about 0.4 of its atom's shortest bond.", "Plain r²SCAN's moments in the antiferromagnetic metals that we tested were about right where the measured ones are large, but 1 to 2 μB too high where those are about 2 μB or less. Plain r²SCAN also gives moments, small or large, to many metals that have no magnetic order."], "caution": "Some of these results are doubtful; see the notes after them.", "values": {"magnetic_order": "antiferromagnetic", "kind_of_order_is_decided_in_this_method": true, "net_moment_μB_per_formula_unit": 0.0, "site_moments_μB": {"Mn": [0.6, -0.6]}, "list_of_orders": [{"order": "the ground state's order (spins opposed in 2/3 of the Mn–Mn pairs at 2.76 Å and 2/3 at 3.80 Å)", "energy_meV_per_magnetic_atom": -7.0}, {"order": "spins opposed in 2/3 of the Mn–Mn pairs at 2.76 Å and 1/3 at 3.80 Å (0.5 μB on Mn)", "energy_meV_per_magnetic_atom": -4.7}, {"order": "spins opposed in 2/3 of the Mn–Mn pairs at 2.76 Å and half at 3.80 Å", "energy_meV_per_magnetic_atom": -4.7}, {"order": "no moments", "energy_meV_per_magnetic_atom": 0}]}, "measured": ["Measured on MnB2 (AlB2 type, P6/mmm): saturation moment per atom 0.0833 μB (bulk magnetic measurements).", "Measured on MnB2 (P6/mmm): saturation moment per atom 0.19 μB (per Mn atom, corrected for Mn3B4 impurity)."], "structure": {"cell": {"a": 2.771, "c": 6.917}, "sites": [["Mn", "2c", "1/3", "2/3", 0.25], ["B", "4f", "1/3", "2/3", 0.5518]], "relaxed_in": "r²SCAN", "starting_structure": "a calculated one from the Alexandria database"}, "ground_state": {"method": "r²SCAN", "program": "dft", "energy_above_hull_meV_per_atom": 107}, "notes_on_the_results": {"notes": ["By their coarse meshes of k-points, the list's energies can be several meV off.", "Another structure of this formula, a measured one (COD 9015638) in space group P6/mmm, lies 104 meV per atom below the crystal.", "Spins are opposed in 2/3 of the Mn–Mn pairs at 2.77 Å and in 2/3 at 3.81 Å. The spins form alternating (110) layers, 1.4 Å apart. DFT often gives a metal weak moments that the real one lacks, so this one's may not be real.", "This is the lowest state found from 15 collinear starts. The list's distances and energies, per Mn, are from rougher runs with fewer k-points, on the structure relaxed from parallel spins. With the two compared states relaxed and with the full k-points, this state lies 10.7 meV per Mn below the state without moments.", "In its magnetic order, a distortion strains the crystal by up to 0.6%, which is averaged out in the structure that is given."]}}